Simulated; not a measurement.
{"material": "amorphous Si₅₅C₂₀H₁₈N₇ at 2.066 g/cm³", "family": "covalent amorphous films", "design": {"base": "Si", "second": "N", "second_percent": 7, "third": "C", "third_percent": 20, "fourth": "H", "fourth_percent": 18, "packing": 86}, "nominal_atomic_percent": {"C": 20.0, "H": 18.0, "N": 7.0, "Si": 55.0}, "method": "One cell of this glass, which learned potentials quenched from the melt and DFT then relaxed. One cell's values scatter about the glass's. Springs hindered gas molecules from forming while it was hot, and where there is Si they also hinder any O from bonding to C or H. The density is an input. So fast a quench leaves far more dangling bonds than a real film has, and the composition may really crystallise or unmix. VASP then calculated the cells in r²SCAN+rVV10 at one k-point, without spin. A cell counts as relaxed if no force is over 0.15 eV/Å. A learned potential proposes how the ions follow a strain or a field, and directions in which it slides are pinned. That can leave one cell's modulus a fifth too high. The moduli are Voigt's averages, an upper bound. Neighbours are counted within 0.4 Å of the sum of their covalent radii but not across four-membered rings, and their means are over the atoms other than hydrogen. The mean bond length averages each kind of bond's median, and leaves out bonds to hydrogen. The formation energy is from the elements' crystals and molecules, whose runs had their own cutoff and k-meshes, with no correction. The electrons' responses are plain r²SCAN's. The spectrum is of independent electrons on a finer mesh, with the empty bands raised by HSE06's shift. The index is at 633 nm, from ε∞ in a finite field, with that spectrum's dispersion. A defect's absorption can pull a cell's index below √ε∞.", "check_against_measurements": {"summary": "Against measurements on deposited films, at their measured densities, this method's mean error, and its root-mean-square error in a change, were: Young's modulus 15% high and 31% (9 cases, and 4 with no value); index 31% high and 76% (10 cases, and 7 with no value); dielectric constant κ 4% low and 23% (13 cases, and 1 with no value). Over amorphous materials of all sorts, they were 1% high and 2% for 50 bond lengths, and 1% high and 13% for 53 coordination numbers. The index did no better than predicting no change. No formation energy or thermal conductivity was compared.", "properties": {"Young's modulus": {"bar": "missed, with an error in a change of 31%, against a bar of 22% and 143% for predicting no change", "least_change_taken_as_resolved": "37%"}, "dielectric constant κ": {"bar": "missed, with an error in a change of 23%, against a bar of 15% and 40% for predicting no change", "least_change_taken_as_resolved": "27%"}, "mean bond length": {"bar": "missed, with an error in a change of 2.7% among films, against a bar of 2% and 22% for predicting no change", "least_change_taken_as_resolved": "4%"}, "mean coordination number": {"bar": "missed, with an error in a change of 13% (15% among films), against a bar of 10% and 69% for predicting no change", "least_change_taken_as_resolved": "17%"}}, "failed": {"refractive index": "an error in a change of 76%, against a bar of 3.5% and 18% for predicting no change"}}, "atoms_in_the_cell": {"C": 22, "H": 20, "N": 8, "Si": 61}, "density_g_per_cm3": 2.066, "youngs_modulus_gpa": 95.587, "mean_coordination": 3.78, "mean_bond_length_angstrom": 2.047, "formation_energy_ev_per_atom": 0.11, "pressure_gpa": -4.614, "bulk_modulus_gpa": 48.755, "shear_modulus_gpa": 40.737, "failures": [], "structure_from_the_learned_potential": {"cubic_cell_side_angstrom": 11.925, "positions_angstrom": {"C": [[7.823, 11.345, 6.019], [7.502, 2.022, 7.654], [4.452, 8.434, 0.437], [4.565, 8.444, 9.677], [6.584, 10.417, 1.429], [7.11, 1.272, 11.707], [2.46, 1.114, 11.554], [9.76, 1.56, 9.864], [2.512, 4.506, 2.246], [5.923, 11.779, 4.241], [4.9, 2.767, 3.669], [9.117, 3.638, 0.1], [5.538, 9.242, 6.322], [4.958, 11.346, 10.77], [4.784, 3.268, 0.547], [4.767, 3.082, 6.834], [4.794, 2.166, 9.547], [9.209, 10.987, 11.666], [11.847, 11.916, 0.272], [2.155, 3.264, 5.181], [11.698, 10.858, 9.299], [5.178, 0.09, 7.473]], "H": [[8.763, 8.731, 1.232], [7.183, 2.714, 2.0], [5.905, 5.524, 8.749], [2.798, 6.463, 8.566], [11.078, 3.967, 10.102], [3.308, 0.547, 3.809], [4.01, 10.072, 2.536], [8.473, 0.84, 3.54], [0.954, 4.446, 7.404], [6.258, 4.854, 2.338], [2.239, 10.987, 1.616], [2.523, 7.244, 10.889], [2.462, 4.282, 11.453], [5.9, 6.368, 11.228], [0.208, 1.576, 8.454], [10.071, 6.152, 0.261], [0.062, 8.56, 3.114], [11.364, 9.272, 11.55], [8.626, 9.077, 7.114], [6.843, 3.96, 5.424]], "N": [[2.691, 11.832, 8.896], [4.335, 5.112, 4.631], [4.712, 0.687, 1.612], [7.184, 8.702, 11.038], [2.001, 8.992, 8.598], [7.652, 11.624, 9.137], [2.242, 10.172, 11.047], [9.99, 0.425, 7.377]], "Si": [[2.956, 7.741, 9.279], [9.465, 8.245, 8.03], [8.699, 10.031, 4.849], [10.625, 11.255, 6.168], [1.332, 8.89, 6.956], [6.799, 10.362, 3.339], [3.644, 0.738, 10.147], [5.273, 3.784, 5.252], [7.628, 8.204, 9.399], [0.256, 7.145, 3.594], [5.754, 3.466, 2.15], [5.802, 8.231, 4.812], [5.659, 1.843, 7.876], [10.142, 0.018, 1.214], [1.741, 11.397, 0.289], [8.412, 2.077, 0.909], [10.156, 4.92, 1.12], [1.67, 10.517, 9.416], [7.327, 5.926, 9.041], [1.127, 4.717, 5.95], [0.381, 11.907, 4.689], [3.476, 4.64, 0.57], [7.547, 0.756, 4.702], [5.669, 7.824, 11.089], [5.862, 11.909, 0.48], [0.72, 2.363, 4.248], [3.009, 2.436, 6.668], [8.226, 7.441, 4.894], [5.744, 9.002, 8.189], [3.524, 1.835, 0.989], [10.136, 5.807, 3.399], [8.268, 0.288, 7.581], [5.925, 11.026, 6.042], [8.665, 6.255, 7.012], [5.949, 11.129, 9.063], [5.101, 9.307, 1.905], [3.83, 6.778, 4.419], [11.059, 4.126, 4.888], [8.395, 0.388, 10.567], [10.998, 10.626, 11.063], [1.679, 7.003, 5.544], [2.215, 10.66, 5.645], [5.932, 2.718, 10.994], [7.98, 9.649, 0.361], [2.193, 6.365, 2.517], [11.007, 0.663, 8.768], [3.258, 0.13, 7.245], [3.21, 7.02, 0.518], [10.593, 10.814, 3.387], [11.254, 9.696, 7.787], [7.869, 4.108, 10.52], [10.592, 2.864, 10.986], [3.968, 9.754, 10.986], [3.869, 3.67, 8.553], [1.543, 2.825, 2.022], [3.336, 3.898, 3.812], [4.68, 0.894, 3.367], [7.896, 2.753, 5.997], [8.804, 2.848, 8.763], [9.635, 4.093, 6.756], [0.617, 1.778, 0.039]]}}, "structure_relaxed_by_dft": {"cubic_cell_side_angstrom": 11.925, "positions_angstrom": {"C": [[7.816, 11.343, 6.027], [7.484, 2.036, 7.655], [4.456, 8.474, 0.493], [4.584, 8.411, 9.721], [6.609, 10.447, 1.424], [7.1, 1.29, 11.695], [2.464, 1.116, 11.541], [9.745, 1.572, 9.854], [2.474, 4.47, 2.246], [5.935, 11.78, 4.234], [4.883, 2.748, 3.664], [9.109, 3.664, 0.081], [5.593, 9.208, 6.338], [4.957, 11.351, 10.759], [4.769, 3.279, 0.544], [4.767, 3.09, 6.839], [4.778, 2.171, 9.536], [9.213, 10.997, 11.656], [11.857, 11.888, 0.257], [2.12, 3.258, 5.188], [11.699, 10.863, 9.236], [5.175, 0.08, 7.456]], "H": [[8.781, 8.735, 1.239], [7.173, 2.709, 2.033], [5.903, 5.51, 8.789], [2.74, 6.424, 8.685], [11.034, 3.987, 10.078], [3.295, 0.517, 3.782], [4.02, 10.127, 2.636], [8.523, 0.802, 3.567], [0.983, 4.53, 7.416], [6.242, 4.856, 2.342], [2.275, 10.965, 1.619], [2.467, 7.279, 11.032], [2.459, 4.349, 11.451], [5.938, 6.373, 11.365], [0.201, 1.625, 8.462], [10.294, 6.074, 0.297], [0.053, 8.556, 3.102], [11.353, 9.257, 11.486], [8.572, 9.098, 7.109], [6.874, 3.948, 5.37]], "N": [[2.705, 11.829, 8.865], [4.326, 5.085, 4.623], [4.713, 0.688, 1.595], [7.178, 8.725, 11.044], [2.04, 8.998, 8.587], [7.639, 11.621, 9.129], [2.239, 10.182, 11.031], [9.971, 0.448, 7.366]], "Si": [[2.977, 7.759, 9.275], [9.437, 8.262, 8.012], [8.725, 9.979, 4.887], [10.604, 11.294, 6.139], [1.361, 8.933, 6.926], [6.864, 10.406, 3.319], [3.646, 0.746, 10.113], [5.238, 3.747, 5.26], [7.633, 8.18, 9.429], [0.218, 7.146, 3.604], [5.732, 3.468, 2.152], [5.83, 8.185, 4.818], [5.635, 1.838, 7.868], [10.162, 11.908, 1.242], [1.751, 11.385, 0.296], [8.416, 2.101, 0.888], [10.318, 4.835, 1.16], [1.68, 10.533, 9.388], [7.329, 5.926, 9.063], [1.131, 4.741, 5.946], [0.384, 11.904, 4.704], [3.473, 4.665, 0.587], [7.553, 0.752, 4.712], [5.679, 7.82, 11.155], [5.868, 0.002, 0.454], [0.66, 2.362, 4.259], [2.984, 2.419, 6.688], [8.245, 7.401, 4.861], [5.768, 8.985, 8.197], [3.52, 1.838, 0.976], [10.076, 5.842, 3.411], [8.254, 0.301, 7.584], [5.925, 11.004, 6.046], [8.63, 6.247, 7.01], [5.924, 11.126, 9.044], [5.104, 9.389, 1.951], [3.811, 6.743, 4.398], [11.051, 4.164, 4.897], [8.388, 0.392, 10.557], [11.0, 10.626, 11.017], [1.674, 7.027, 5.535], [2.327, 10.601, 5.515], [5.909, 2.723, 10.974], [7.999, 9.652, 0.361], [2.145, 6.34, 2.52], [11.002, 0.689, 8.748], [3.254, 0.113, 7.186], [3.204, 7.055, 0.556], [10.659, 10.727, 3.309], [11.246, 9.672, 7.734], [7.847, 4.118, 10.543], [10.592, 2.872, 10.977], [3.968, 9.767, 10.999], [3.826, 3.703, 8.527], [1.491, 2.794, 2.033], [3.301, 3.863, 3.819], [4.669, 0.878, 3.357], [7.858, 2.76, 5.991], [8.78, 2.859, 8.761], [9.634, 4.087, 6.761], [0.615, 1.763, 0.009]]}}, "run_times": ["melt and quenches on learned NEPs in LAMMPS, and an anneal on PET-MAD-S 1.6, 6 runs (111 to 113 atoms): 5,145 to 5,403 s each on 4 vCPUs (AMD EPYC).", "r²SCAN+rVV10 relaxation in VASP, 6 runs (111 to 113 atoms): 563 to 923 s each on 16 vCPUs (AMD EPYC, Intel Xeon).", "r²SCAN response to a field in VASP, 4 runs (111 to 113 atoms): 1,235 to 2,557 s each on 16 vCPUs (AMD EPYC, Intel Xeon).", "r²SCAN+rVV10 force constants in VASP, 4 runs (111 to 113 atoms): 581 to 975 s each on 16 vCPUs (AMD EPYC, Intel Xeon).", "r²SCAN+rVV10 elastic constants in VASP, 6 runs (111 to 113 atoms): 910 to 1,923 s each on 16 vCPUs (AMD EPYC, Intel Xeon).", "HSE06 levels in VASP, 4 runs (111 to 113 atoms): 91 to 169 s each on 16 vCPUs (AMD EPYC).", "r²SCAN optical spectrum in VASP, 4 runs (111 to 113 atoms): 462 to 964 s each on 16 vCPUs (AMD EPYC, Intel Xeon).", "r²SCAN response to a field in VASP (again, by damped steps, as the Born charges had missed their sum rule) (111 atoms): 11,716 s on 16 vCPUs (AMD EPYC)."]}